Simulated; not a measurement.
{"series": "Loss of Me from SiMeₙF₄₋ₙ as a radical, in the gas", "what_changes": "the number of Me ligands, n", "about": "These values are gathered from the members' own records, and the series may have further members that aren't given here. A pair of members is compared in the methods that have both. The methods disagree on it if two put it in opposite orders, each by more than any stated margin, and it's otherwise too close to tell if one is within that margin. Signs are counted likewise. A percentage is null where the mean size is within the margin. Agreement between methods doesn't show that they're right.", "quantities": [{"quantity": "the reaction's enthalpy at 298 K, in kJ/mol", "methods_and_checks": ["Single points, in Gaussian bases, on PBE0-D3(BJ) structures, with shared vibrational and spin–orbit terms. CCSD(T) is in a triple-zeta basis, with MP2's correction to quadruple zeta. A member may never have been made. The check that follows covers only the members that are marked as within it. On 36 measured main-group bond enthalpies (nearly all to H, halogens or alkyls, and none of them to Ga or In), ωB97M-V is off by a mean of 10 kJ/mol (3.1%), and passes the marks that were set beforehand."], "members": [{"member": "SiMeF3", "note": "It's within the check.", "ωB97M-V": 435.6, "PBE0-D3(BJ)": 414.7, "r²SCAN-D4": 398.3, "ωB97M(2)": 431.2, "CCSD(T)": 426.6}, {"member": "SiMe2F2", "note": "It's within the check.", "ωB97M-V": 417.3, "PBE0-D3(BJ)": 396.1, "r²SCAN-D4": 380.7, "ωB97M(2)": 415.1, "CCSD(T)": 408.9}, {"member": "SiMe3F", "note": "It's within the check.", "ωB97M-V": 406.4, "PBE0-D3(BJ)": 384.0, "r²SCAN-D4": 368.7, "ωB97M(2)": 404.2, "CCSD(T)": 396.6}, {"member": "SiMe4", "note": "It's within the check.", "ωB97M-V": 395.7, "PBE0-D3(BJ)": 372.7, "r²SCAN-D4": 356.8, "ωB97M(2)": 393.4, "CCSD(T)": 384.4}], "agreement": {"margin": 4.0, "all methods": {"on_each_member's_sign": {"agree": 4, "disagree": 0}, "on_each_pair's_order": {"agree": 6, "disagree": 0}}, "PBE0-D3(BJ) against ωB97M-V": {"on_each_member's_sign": {"agree": 4, "disagree": 0}, "on_each_pair's_order": {"agree": 6, "disagree": 0}, "mean_difference": -21.9, "mean_absolute_difference_as_percent_of_the_mean_size": 5.3, "mean_absolute_difference_in_changes_between_members_as_percent_of_their_mean_size": 5.7}, "r²SCAN-D4 against ωB97M-V": {"on_each_member's_sign": {"agree": 4, "disagree": 0}, "on_each_pair's_order": {"agree": 6, "disagree": 0}, "mean_difference": -37.6, "mean_absolute_difference_as_percent_of_the_mean_size": 9.1, "mean_absolute_difference_in_changes_between_members_as_percent_of_their_mean_size": 5.6}, "ωB97M(2) against ωB97M-V": {"on_each_member's_sign": {"agree": 4, "disagree": 0}, "on_each_pair's_order": {"agree": 6, "disagree": 0}, "mean_difference": -2.78, "mean_absolute_difference_as_percent_of_the_mean_size": 0.7, "mean_absolute_difference_in_changes_between_members_as_percent_of_their_mean_size": 5.1}, "CCSD(T) against ωB97M-V": {"on_each_member's_sign": {"agree": 4, "disagree": 0}, "on_each_pair's_order": {"agree": 6, "disagree": 0}, "mean_difference": -9.62, "mean_absolute_difference_as_percent_of_the_mean_size": 2.3, "mean_absolute_difference_in_changes_between_members_as_percent_of_their_mean_size": 7.3}}}, {"quantity": "the length of the bond that breaks, in Å", "methods_and_checks": ["Relaxed in PBE0-D3(BJ), in the DFT code. On 33 measured gas-phase bond lengths, PBE0-D3(BJ) is off by a mean of 0.009 Å (0.5%), and passes the marks that were set beforehand."], "members": [{"member": "SiMeF3", "PBE0-D3(BJ)": 1.827}, {"member": "SiMe2F2", "PBE0-D3(BJ)": 1.844}, {"member": "SiMe3F", "PBE0-D3(BJ)": 1.86}, {"member": "SiMe4", "PBE0-D3(BJ)": 1.876}]}]}